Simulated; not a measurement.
{"material": "Ir(001) on Bi₂O₃(010) (bismite structure)", "family": "metal films on oxides and halides", "design": {"metal": "Ir(001)", "substrate": "Bi2O3(010)"}, "interface": "Ir(001) on Bi₂O₃(010) (bismite structure)", "metal_structure": "fcc", "model": "A clean film on a clean face, at 0 K. It is strained to a common cell with at least six of its atoms to a layer, and never to a smaller one or a multiple of that, even where the two lattices match, so it usually meets the face at many different sites. The work of adhesion is the work to part them, or twice the metal's surface energy if that is less. The contact angle follows from it by the Young–Dupré equation.", "method": "r²SCAN+rVV10 with PAW at 450 eV, in the DFT code. The learned potential PET-MAD searched for the face's reconstruction and the film's placing, and DFT relaxed the lowest that it found, with the ceramic's lower half held and the film's outer layers rigid. There is no dipole correction. Each material's crystal and surface energy, and an insulator's band edges, were calculated once beforehand, and aren't among this design's timed runs.", "check_against_measurements": {"summary": "The work of adhesion was compared with published wetting, mostly read at second hand (Harding 1970, Ogino 1973, Li 1992, Gladkikh 2015, and others). Nearly all is of liquid drops, whose works were divided by 0.78, the median ratio of the liquids' measured tensions to the calculated surface energies. On 46 pairs, changes were 0.73 J/m² off, against 0.84 for predicting none, but changes of substrate alone were no better than predicting none, and Fe, Co and Ni on silica came out about 1 J/m² too low. So the least change is supported only for a change of metal. A single contact angle, fitted to all pairs, does better, at 0.60. Pairs that reacted in the laboratory were left out, though some are allowed here, such as Ti on MgO. The angle was not scored, and the height and the barrier are unchecked. Three pairs that were found later, on Y₂O₃ and BaTiO₃, were missed by 0.4 to 0.6 J/m², and leave those figures nearly as they are. Only 16 of the listed crystals were compared, so the rest are unchecked, as are films of Sb, Bi and compounds.", "properties": {"work of adhesion": {"bar": "missed, with an error in a change of 0.73 J/m² where at most 0.45 was allowed, and 73% of signs right where 80% were needed", "least_change_taken_as_resolved": "0.8 J/m²"}}, "failed": {"a work of adhesion's change between two substrates": "an error in a change of 0.68 J/m², against a bar of 0.45 and 0.60 for predicting no change"}}, "warnings": ["There is no spin–orbit coupling, which weakens the bonds of metallic bismuth, and lowers the conduction edge of a compound of lead or bismuth."], "work_of_adhesion_J_per_m2": 1.46, "work_to_part_J_per_m2": 1.46, "work_to_part_before_sides_relax_J_per_m2": 2.88, "work_to_part_by_PET_MAD_J_per_m2": 0.76, "contact_angle_degrees": 126, "metal_surface_energy_J_per_m2": 3.55, "ceramic_surface_energy_mean_of_both_faces_J_per_m2": 0.48, "first_layer_above_highest_ceramic_atom_angstrom": 1.48, "first_layer_to_nearest_ceramic_atom": {"Ir–O": {"least_angstrom": 1.97, "mean_angstrom": 2.96}, "Ir–Bi": {"least_angstrom": 2.55, "mean_angstrom": 3.13}}, "in_the_top_angstrom_of_a_cell_of_the_bare_face": "1 O and 1 Bi", "area_angstrom2": 120.7, "film_principal_strains": [0.0252, 0.0012], "angle_as_laid_between_film_shortest_in_plane_bond_and_face_shortest_repeat_degrees": 38.2, "k_mesh": [3, 3, 1], "electron_barrier_with_HSE06_edges_eV": 1.47, "ceramic_HSE06_gap_on_its_mesh_eV": 3.32, "barrier_range_over_the_middle_atoms_eV": 0.4, "barrier_definition": "The bulk's HSE06 conduction edge, lined up on the electrostatic potential at the slab's middle atoms, less the slab's r²SCAN+rVV10 Fermi level. The range is the span of those atoms' line-ups. That span is between single sites of a thin, relaxed slab, and isn't the mean's error. In 173 test designs the innermost atoms alone moved the mean by at most about 0.25 eV.", "bulk_HSE06_and_r2SCAN_edges_seconds_on_16_CPUs": 382, "crystals": ["Bi₂O₃ is indexed in P21/c, with a = 5.855 Å, b = 8.078 Å, c = 7.450 Å, β = 112.7°, as DFT relaxed it. It started from the Crystallography Open Database's entry 1526458, which PET-MAD relaxed first."], "structure_relaxed_by_PET_MAD": {"cell_angstrom": [[-9.71, 5.402, 0.0], [-2.931, -10.803, 0.0], [0.0, 0.0, 34.075]], "elements": ["O", "O", "O", "Bi", "Bi", "Bi", "O", "O", "O", "Bi", "Bi", "Bi", "O", "O", "O", "O", "O", "O", "Bi", "Bi", "Bi", "O", "O", "O", "Bi", "Bi", "Bi", "O", "O", "O", "O", "O", "O", "Bi", "Bi", "Bi", "O", "O", "O", "Bi", "Bi", "Bi", "O", "O", "O", "O", "O", "O", "Bi", "Bi", "Bi", "O", "O", "O", "Bi", "Bi", "Bi", "O", "O", "O", "O", "O", "O", "Bi", "Bi", "Bi", "O", "O", "O", "Bi", "Bi", "Bi", "O", "O", "O", "O", "O", "O", "Bi", "Bi", "Bi", "O", "O", "O", "Bi", "Bi", "Bi", "O", "O", "O", "O", "O", "O", "Bi", "Bi", "Bi", "O", "O", "O", "Bi", "Bi", "Bi", "O", "O", "O", "O", "O", "O", "Bi", "Bi", "Bi", "O", "O", "O", "Bi", "Bi", "Bi", "O", "O", "O", "Ir", "Ir", "Ir", "Ir", "Ir", "Ir", "Ir", "Ir", "Ir", "Ir", "Ir", "Ir", "Ir", "Ir", "Ir", "Ir", "Ir", "Ir", "Ir", "Ir", "Ir", "Ir", "Ir", "Ir", "Ir", "Ir", "Ir", "Ir", "Ir", "Ir", "Ir", "Ir", "Ir", "Ir", "Ir", "Ir", "Ir", "Ir", "Ir", "Ir", "Ir", "Ir", "Ir", "Ir", "Ir", "Ir", "Ir", "Ir", "Ir", "Ir", "Ir", "Ir", "Ir", "Ir", "Ir", "Ir", "Ir", "Ir", "Ir", "Ir", "Ir", "Ir", "Ir", "Ir"], "positions_angstrom": [[-8.402, -1.35, 5.5], [-6.143, -6.751, 5.5], [-0.952, -1.35, 5.5], [-10.019, -0.028, 5.571], [-7.759, -5.429, 5.571], [-2.568, -0.028, 5.571], [-6.699, -3.904, 6.56], [-4.439, -9.305, 6.56], [-8.958, 1.498, 6.56], [-11.932, -2.929, 6.684], [-6.741, 2.473, 6.684], [-4.482, -2.929, 6.684], [-9.505, -4.035, 6.834], [-4.314, 1.366, 6.834], [-2.055, -4.035, 6.834], [-10.586, -1.137, 7.316], [-8.327, -6.538, 7.316], [-3.136, -1.137, 7.316], [-8.014, -2.336, 7.325], [-5.754, -7.738, 7.325], [-10.273, 3.065, 7.325], [-3.58, -6.848, 7.411], [-8.098, 3.955, 7.411], [-5.839, -1.447, 7.411], [-9.928, -5.247, 8.508], [-4.737, 0.155, 8.508], [-2.478, -5.247, 8.508], [-11.755, -3.868, 8.543], [-6.564, 1.534, 8.543], [-4.305, -3.868, 8.543], [-7.99, -3.952, 9.518], [-2.799, 1.45, 9.518], [-10.25, 1.45, 9.518], [-6.274, -5.293, 9.622], [-1.083, 0.109, 9.622], [-8.533, 0.109, 9.622], [-9.65, -1.435, 10.712], [-7.391, -6.836, 10.712], [-2.2, -1.435, 10.712], [-11.834, -2.463, 10.757], [-6.643, 2.938, 10.757], [-4.384, -2.463, 10.757], [-4.593, -6.67, 10.879], [-9.112, 4.134, 10.879], [-6.852, -1.268, 10.879], [-5.786, -4.162, 11.366], [-3.527, -9.563, 11.366], [-8.046, 1.24, 11.366], [-8.305, -2.944, 11.454], [-6.046, -8.346, 11.454], [-0.855, -2.944, 11.454], [-10.474, -3.975, 11.466], [-5.283, 1.427, 11.466], [-3.024, -3.975, 11.466], [-4.128, -5.523, 12.61], [-11.579, -5.523, 12.61], [-6.388, -0.121, 12.61], [-2.39, -6.896, 12.72], [-9.84, -6.896, 12.72], [-4.65, -1.495, 12.72], [-8.428, -1.49, 13.633], [-6.185, -6.906, 13.638], [-0.984, -1.505, 13.62], [-10.138, -0.109, 13.707], [-7.895, -5.527, 13.719], [-2.694, -0.12, 13.701], [-6.763, -3.972, 14.82], [-4.479, -9.385, 14.804], [-9.027, 1.414, 14.87], [-2.34, -8.263, 14.861], [-6.88, 2.517, 14.889], [-4.618, -2.876, 14.845], [-9.604, -4.108, 14.996], [-4.392, 1.278, 14.993], [-2.152, -4.111, 14.99], [-10.639, -1.18, 15.478], [-8.403, -6.585, 15.51], [-3.19, -1.211, 15.472], [-8.093, -2.467, 15.555], [-5.821, -7.901, 15.538], [-10.378, 2.95, 15.545], [-3.751, -6.765, 15.507], [-8.287, 4.011, 15.524], [-6.001, -1.377, 15.519], [-10.043, -5.242, 16.73], [-4.838, 0.141, 16.733], [-2.61, -5.242, 16.722], [-11.764, -3.619, 16.943], [-6.582, 1.693, 16.938], [-4.328, -3.73, 16.919], [-8.137, -4.166, 17.719], [-2.86, 1.251, 17.77], [-10.419, 1.328, 17.812], [-6.367, -5.515, 17.733], [-1.092, -0.091, 17.862], [-8.679, 0.039, 17.673], [-9.68, -1.637, 18.675], [-7.44, -7.083, 18.799], [-2.268, -1.621, 18.88], [-11.778, -2.475, 18.864], [-6.584, 2.845, 18.961], [-4.378, -2.608, 18.886], [-4.758, -6.8, 18.996], [-9.286, 4.008, 19.17], [-6.969, -1.465, 18.836], [-5.962, -4.255, 19.409], [-3.579, -9.588, 19.498], [-8.118, 1.083, 19.462], [-8.365, -3.126, 19.642], [-5.994, -8.559, 19.693], [-10.68, 2.295, 19.826], [-10.497, -4.114, 19.405], [-5.297, 1.186, 19.437], [-3.142, -4.174, 19.571], [-4.63, -5.455, 20.798], [-11.706, -5.338, 20.756], [-6.614, -0.165, 20.471], [-1.514, -7.367, 21.413], [-9.486, -7.776, 21.381], [-4.982, -2.236, 21.349], [-9.335, -4.542, 22.929], [-8.05, -2.208, 22.94], [-6.741, 0.181, 23.022], [-8.208, -8.278, 22.825], [-6.935, -5.888, 22.912], [-5.659, -3.545, 22.775], [-4.222, -1.129, 22.837], [-5.877, -9.614, 22.946], [-4.549, -7.295, 22.943], [-3.131, -4.852, 22.987], [-1.824, -2.527, 22.952], [-3.508, -10.98, 22.977], [-2.134, -8.636, 22.812], [-10.444, -0.796, 22.808], [-9.163, 1.492, 22.943], [-10.719, -6.978, 22.794], [-11.243, -5.072, 24.686], [-9.93, -2.708, 24.769], [-8.632, -0.355, 24.757], [-7.248, 2.03, 24.784], [-8.833, -6.405, 24.764], [-7.443, -4.042, 24.739], [-6.15, -1.682, 24.787], [-4.816, 0.691, 24.741], [-6.438, -7.759, 24.754], [-5.073, -5.369, 24.73], [-3.719, -3.016, 24.776], [-2.431, -0.67, 24.763], [-3.946, -9.105, 24.761], [-2.658, -6.742, 24.779], [-1.27, -4.404, 24.768], [0.086, -2.023, 24.749], [-9.376, -4.55, 26.658], [-8.036, -2.187, 26.658], [-6.696, 0.176, 26.658], [-8.288, -8.264, 26.658], [-6.948, -5.901, 26.658], [-5.609, -3.538, 26.658], [-4.269, -1.174, 26.658], [-5.861, -9.614, 26.658], [-4.521, -7.251, 26.658], [-3.181, -4.888, 26.658], [-1.842, -2.525, 26.658], [-3.433, -10.965, 26.658], [-2.094, -8.602, 26.658], [-10.464, -0.837, 26.658], [-9.124, 1.526, 26.658], [-10.716, -6.914, 26.658], [-11.26, -5.057, 28.575], [-9.92, -2.694, 28.575], [-8.58, -0.33, 28.575], [-7.24, 2.033, 28.575], [-8.832, -6.407, 28.575], [-7.492, -4.044, 28.575], [-6.153, -1.681, 28.575], [-4.813, 0.682, 28.575], [-6.405, -7.758, 28.575], [-5.065, -5.394, 28.575], [-3.725, -3.031, 28.575], [-2.386, -0.668, 28.575], [-3.977, -9.108, 28.575], [-2.638, -6.745, 28.575], [-1.298, -4.382, 28.575], [0.042, -2.018, 28.575]]}, "structure_relaxed_by_DFT": {"cell_angstrom": [[-9.71, 5.402, 0.0], [-2.931, -10.803, 0.0], [0.0, 0.0, 34.075]], "elements": ["O", "O", "O", "Bi", "Bi", "Bi", "O", "O", "O", "Bi", "Bi", "Bi", "O", "O", "O", "O", "O", "O", "Bi", "Bi", "Bi", "O", "O", "O", "Bi", "Bi", "Bi", "O", "O", "O", "O", "O", "O", "Bi", "Bi", "Bi", "O", "O", "O", "Bi", "Bi", "Bi", "O", "O", "O", "O", "O", "O", "Bi", "Bi", "Bi", "O", "O", "O", "Bi", "Bi", "Bi", "O", "O", "O", "O", "O", "O", "Bi", "Bi", "Bi", "O", "O", "O", "Bi", "Bi", "Bi", "O", "O", "O", "O", "O", "O", "Bi", "Bi", "Bi", "O", "O", "O", "Bi", "Bi", "Bi", "O", "O", "O", "O", "O", "O", "Bi", "Bi", "Bi", "O", "O", "O", "Bi", "Bi", "Bi", "O", "O", "O", "O", "O", "O", "Bi", "Bi", "Bi", "O", "O", "O", "Bi", "Bi", "Bi", "O", "O", "O", "Ir", "Ir", "Ir", "Ir", "Ir", "Ir", "Ir", "Ir", "Ir", "Ir", "Ir", "Ir", "Ir", "Ir", "Ir", "Ir", "Ir", "Ir", "Ir", "Ir", "Ir", "Ir", "Ir", "Ir", "Ir", "Ir", "Ir", "Ir", "Ir", "Ir", "Ir", "Ir", "Ir", "Ir", "Ir", "Ir", "Ir", "Ir", "Ir", "Ir", "Ir", "Ir", "Ir", "Ir", "Ir", "Ir", "Ir", "Ir", "Ir", "Ir", "Ir", "Ir", "Ir", "Ir", "Ir", "Ir", "Ir", "Ir", "Ir", "Ir", "Ir", "Ir", "Ir", "Ir"], "positions_angstrom": [[-8.402, -1.35, 5.5], [-6.143, -6.751, 5.5], [-0.952, -1.35, 5.5], [-10.019, -0.028, 5.571], [-7.759, -5.429, 5.571], [-2.568, -0.028, 5.571], [-6.699, -3.904, 6.56], [-4.439, -9.305, 6.56], [-8.958, 1.498, 6.56], [-11.932, -2.929, 6.684], [-6.741, 2.473, 6.684], [-4.482, -2.929, 6.684], [-9.505, -4.035, 6.834], [-4.314, 1.366, 6.834], [-2.055, -4.035, 6.834], [-10.586, -1.137, 7.316], [-8.327, -6.538, 7.316], [-3.136, -1.137, 7.316], [-8.014, -2.336, 7.325], [-5.754, -7.738, 7.325], [-10.273, 3.065, 7.325], [-3.58, -6.848, 7.411], [-8.098, 3.955, 7.411], [-5.839, -1.447, 7.411], [-9.928, -5.247, 8.508], [-4.737, 0.155, 8.508], [-2.478, -5.247, 8.508], [-11.755, -3.868, 8.543], [-6.564, 1.534, 8.543], [-4.305, -3.868, 8.543], [-7.99, -3.952, 9.518], [-2.799, 1.45, 9.518], [-10.25, 1.45, 9.518], [-6.274, -5.293, 9.622], [-1.083, 0.109, 9.622], [-8.533, 0.109, 9.622], [-9.65, -1.435, 10.712], [-7.391, -6.836, 10.712], [-2.2, -1.435, 10.712], [-11.834, -2.463, 10.757], [-6.643, 2.938, 10.757], [-4.384, -2.463, 10.757], [-4.593, -6.67, 10.879], [-9.112, 4.134, 10.879], [-6.852, -1.268, 10.879], [-5.786, -4.162, 11.366], [-3.527, -9.563, 11.366], [-8.046, 1.24, 11.366], [-8.305, -2.944, 11.454], [-6.046, -8.346, 11.454], [-0.855, -2.944, 11.454], [-10.474, -3.975, 11.466], [-5.283, 1.427, 11.466], [-3.024, -3.975, 11.466], [-4.128, -5.523, 12.61], [-11.579, -5.523, 12.61], [-6.388, -0.121, 12.61], [-2.39, -6.896, 12.72], [-9.84, -6.896, 12.72], [-4.65, -1.495, 12.72], [-8.422, -1.509, 13.63], [-6.176, -6.919, 13.63], [-0.978, -1.524, 13.609], [-10.12, -0.104, 13.714], [-7.873, -5.521, 13.731], [-2.678, -0.121, 13.698], [-6.759, -3.986, 14.854], [-4.472, -9.398, 14.807], [-9.023, 1.405, 14.883], [-2.326, -8.248, 14.854], [-6.87, 2.541, 14.872], [-4.604, -2.873, 14.828], [-9.585, -4.111, 14.985], [-4.373, 1.259, 14.963], [-2.134, -4.13, 14.974], [-10.612, -1.188, 15.466], [-8.381, -6.592, 15.497], [-3.169, -1.224, 15.452], [-8.093, -2.469, 15.564], [-5.816, -7.918, 15.541], [-10.383, 2.94, 15.549], [-3.737, -6.766, 15.486], [-8.277, 4.018, 15.495], [-5.983, -1.381, 15.491], [-10.075, -5.2, 16.742], [-4.845, 0.161, 16.726], [-2.622, -5.216, 16.737], [-11.732, -3.583, 16.917], [-6.547, 1.717, 16.901], [-4.298, -3.725, 16.871], [-8.168, -4.161, 17.686], [-2.872, 1.274, 17.714], [-10.443, 1.351, 17.77], [-6.401, -5.493, 17.689], [-1.096, -0.07, 17.857], [-8.73, 0.068, 17.64], [-9.687, -1.598, 18.666], [-7.459, -7.056, 18.773], [-2.285, -1.53, 18.927], [-11.79, -2.436, 18.877], [-6.585, 2.863, 18.923], [-4.377, -2.587, 18.87], [-4.81, -6.75, 18.988], [-9.283, 4.072, 19.161], [-6.98, -1.45, 18.799], [-5.991, -4.206, 19.336], [-3.605, -9.524, 19.443], [-8.111, 1.087, 19.425], [-8.372, -3.112, 19.643], [-5.994, -8.555, 19.668], [-10.752, 2.333, 19.884], [-10.515, -4.097, 19.331], [-5.313, 1.182, 19.359], [-3.149, -4.137, 19.523], [-4.758, -5.444, 20.81], [-11.668, -5.31, 20.736], [-6.619, -0.151, 20.4], [-1.458, -7.383, 21.311], [-9.443, -7.799, 21.318], [-4.982, -2.2, 21.236], [-9.318, -4.568, 22.817], [-8.034, -2.214, 22.828], [-6.723, 0.173, 22.925], [-8.182, -8.322, 22.741], [-6.923, -5.91, 22.789], [-5.644, -3.515, 22.686], [-4.182, -1.146, 22.743], [-5.848, -9.634, 22.834], [-4.531, -7.315, 22.833], [-3.112, -4.87, 22.861], [-1.794, -2.548, 22.843], [-3.496, -11.008, 22.872], [-2.102, -8.642, 22.724], [-10.422, -0.816, 22.717], [-9.143, 1.481, 22.838], [-10.72, -6.976, 22.687], [-11.226, -5.083, 24.585], [-9.906, -2.738, 24.634], [-8.62, -0.376, 24.63], [-7.239, 2.03, 24.658], [-8.82, -6.422, 24.632], [-7.429, -4.06, 24.609], [-6.121, -1.697, 24.664], [-4.799, 0.67, 24.628], [-6.42, -7.764, 24.617], [-5.048, -5.383, 24.612], [-3.709, -3.04, 24.639], [-2.413, -0.693, 24.642], [-3.927, -9.119, 24.635], [-2.648, -6.764, 24.64], [-1.263, -4.434, 24.644], [0.104, -2.042, 24.633], [-9.358, -4.569, 26.542], [-8.018, -2.205, 26.542], [-6.679, 0.158, 26.542], [-8.271, -8.282, 26.542], [-6.931, -5.919, 26.542], [-5.591, -3.556, 26.542], [-4.251, -1.193, 26.542], [-5.843, -9.633, 26.542], [-4.503, -7.269, 26.542], [-3.164, -4.906, 26.542], [-1.824, -2.543, 26.542], [-3.416, -10.983, 26.542], [-2.076, -8.62, 26.542], [-10.446, -0.855, 26.542], [-9.106, 1.508, 26.542], [-10.698, -6.932, 26.542], [-11.242, -5.075, 28.459], [-9.902, -2.712, 28.459], [-8.562, -0.349, 28.459], [-7.223, 2.015, 28.459], [-8.814, -6.425, 28.459], [-7.475, -4.062, 28.459], [-6.135, -1.699, 28.459], [-4.795, 0.664, 28.459], [-6.387, -7.776, 28.459], [-5.047, -5.413, 28.459], [-3.708, -3.049, 28.459], [-2.368, -0.686, 28.459], [-3.96, -9.126, 28.459], [-2.62, -6.763, 28.459], [-1.28, -4.4, 28.459], [0.06, -2.037, 28.459]]}, "notes_on_the_results": {"warnings": ["The ceramic's highest atom, from which the height is taken, is one O that stands 0.55 Å higher than the top of the bare face. It needn't have risen alone.", "Relaxed from where they part, the two sides would give 1.63 J/m². The work to part is less, since a side lies lower when it's relaxed as it was first made.", "The ceramic itself would cleave for less than the work of adhesion, at 0.96 J/m²."]}, "run_times": ["search of a film's placings with PET-MAD (184 atoms): 256 s on 16 vCPUs (AMD EPYC).", "r²SCAN+rVV10 relaxation of a slab (184 atoms): 388 s on 60 vCPUs (AMD EPYC).", "r²SCAN+rVV10 relaxation of a slab, 4 runs (64 to 120 atoms): 112 to 2,592 s each on 16 vCPUs (AMD EPYC, Intel Xeon).", "r²SCAN+rVV10 levels of a slab (184 atoms): 196 s on 60 vCPUs (AMD EPYC)."]}